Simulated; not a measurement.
{"formula": "Rh4Sn3Sb", "space_group": "Pm", "property": "Bader charges", "method": {"name": "r²SCAN, with Bader's analysis of the density", "program": "our DFT code", "known_error": "In our tests on over 100 crystals, our DFT code's and VASP's mean charges of an element differed by 0.01 e in the median, and by about 0.3 e at most, in perchlorates, where our DFT code's match a calculation with all the electrons."}, "notes": ["Sites are numbered by element in the order of the structure's list, and are given only where an element's atoms differ by 0.05 e or more.", "A Bader charge is not an oxidation state: in a salt it's usually smaller, and in an alloy it also counts how the atoms share the space.", "Our own script averages the atoms' charges, and gives any maximum of the density on a bond between two like atoms of a non-metal or metalloid to those atoms.", "Electrons between the atoms, as in an electride, count as an atom's unless the density has a maximum there.", "The values leave out spin–orbit coupling."], "values": {"mean_charges_e": {"Rh": -0.64, "Sn": 0.68, "Sb": 0.51}, "charges_of_unlike_sites_e": {"Rh1": -0.6, "Rh2": -0.62, "Rh3": -0.65, "Rh4": -0.66, "Sn1": 0.68, "Sn2": 0.71, "Sn3": 0.64}, "mean_basin_volumes_Å3": {"Rh": 18.8, "Sn": 18.2, "Sb": 19.4}}, "structure": {"cell": {"a": 5.826, "b": 3.887, "c": 6.583, "beta": 90.09}, "sites": [["Rh", "1a", 0, 0, 0], ["Rh", "1a", 0.4947, 0, 0.9236], ["Rh", "1b", 0.0132, 0.5, 0.4304], ["Rh", "1b", 0.5081, 0.5, 0.5083], ["Sn", "1a", 0.3022, 0, 0.3011], ["Sn", "1a", 0.7967, 0, 0.6252], ["Sn", "1b", 0.7075, 0.5, 0.1318], ["Sb", "1b", 0.2068, 0.5, 0.8011]], "relaxed_in": "r²SCAN", "starting_structure": "a calculated one from the Open Quantum Materials Database"}, "ground_state": {"method": "r²SCAN", "program": "our DFT code", "energy_above_hull_meV_per_atom": 1, "magnetic_order": "none"}, "run_times": {"this_property": ["Our DFT code, r²SCAN single point with Bader charges (8 atoms, 600 k-points): 29 s on 16 vCPUs (AMD EPYC)."]}}